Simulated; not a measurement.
{"material": "amorphous Fe₅₇Co₃₀Ta₁₃", "nominal_atomic_percent": {"Co": 30.0, "Fe": 57.0, "Ta": 13.0}, "how_its_cells_were_made": "The learned potential PET-OMat-S 1.0 cooled 4 melts of about 100 atoms (starting temperature 1900 to 2000 K) at 45 to 140 K/ps, with its pressure corrected to DFT's, to 45% of their starting temperature, and then to 300 K in a few ps. VASP, in r²SCAN at one k-point, with collinear spin from a ferromagnetic start, then relaxed each glass's atoms and volume at 0 K. So fast a quench leaves more disorder than a real glass has, and the composition may really crystallise or unmix.", "cell": "Number 2 of 4. One cell's values scatter about the glass's.", "atoms_in_the_cell": {"Co": 31, "Fe": 58, "Ta": 13}, "structure": {"method": "A learned potential's quench, relaxed in r²SCAN by VASP.", "cubic_cell_side_angstrom": 10.823, "positions_angstrom": {"Co": [[0.92, 10.43, 3.56], [4.6, 3.78, 1.19], [3.24, 7.68, 8.72], [1.58, 5.6, 8.8], [0.44, 4.04, 1.58], [8.51, 9.98, 6.18], [4.55, 2.85, 9.8], [5.78, 10.64, 2.2], [3.19, 3.6, 8.16], [7.73, 1.0, 2.27], [6.52, 10.75, 7.46], [8.37, 7.15, 2.49], [1.95, 10.8, 0.93], [8.17, 5.6, 8.77], [3.57, 9.73, 10.08], [1.74, 10.43, 5.93], [8.29, 9.64, 1.52], [6.9, 5.48, 1.88], [10.09, 3.01, 6.16], [6.07, 3.27, 5.11], [9.26, 9.52, 10.15], [0.69, 4.26, 3.98], [8.04, 1.6, 6.53], [10.01, 8.82, 3.2], [0.16, 0.41, 9.46], [2.71, 2.42, 1.24], [10.13, 5.05, 7.59], [0.43, 7.01, 4.79], [8.6, 0.21, 8.47], [4.31, 0.83, 0.63], [9.68, 7.38, 6.85]], "Fe": [[3.71, 3.78, 5.84], [1.3, 4.69, 6.38], [6.08, 7.12, 4.11], [8.76, 1.0, 10.74], [2.14, 4.0, 10.49], [5.05, 2.09, 2.83], [7.78, 3.93, 6.8], [4.61, 0.67, 8.83], [3.96, 9.25, 1.41], [10.02, 8.03, 0.94], [3.82, 7.39, 2.99], [0.26, 2.16, 0.13], [4.91, 9.3, 4.04], [10.51, 9.41, 7.98], [2.91, 7.23, 0.16], [2.56, 5.28, 1.89], [5.27, 7.79, 10.23], [4.04, 7.91, 6.19], [4.01, 5.4, 9.74], [5.55, 4.29, 7.86], [4.81, 6.21, 1.17], [9.58, 2.31, 2.2], [7.04, 3.28, 2.57], [5.67, 6.71, 8.12], [4.94, 4.79, 3.41], [9.11, 5.72, 0.59], [0.82, 6.21, 0.36], [9.12, 4.6, 2.73], [0.94, 1.74, 2.64], [2.91, 3.32, 3.42], [2.46, 8.7, 4.58], [2.45, 1.35, 9.81], [6.31, 2.04, 0.51], [10.48, 10.63, 1.4], [8.69, 7.49, 4.72], [3.46, 5.77, 7.26], [7.68, 7.51, 10.63], [8.51, 2.94, 4.46], [10.63, 9.2, 5.44], [3.96, 1.66, 5.06], [9.24, 2.59, 8.7], [9.69, 5.24, 5.24], [10.44, 4.42, 9.91], [7.39, 5.16, 4.34], [5.4, 5.63, 5.8], [2.34, 9.99, 8.14], [8.53, 3.36, 0.31], [2.85, 1.45, 7.22], [10.48, 0.75, 6.94], [4.3, 10.46, 6.26], [7.58, 6.34, 6.56], [1.1, 9.01, 10.28], [6.95, 2.1, 8.97], [10.75, 6.29, 2.68], [5.4, 2.03, 7.01], [6.38, 8.72, 6.0], [5.03, 9.11, 8.18], [7.57, 9.39, 3.8]], "Ta": [[3.21, 0.33, 3.21], [1.35, 2.02, 5.18], [6.46, 0.68, 4.75], [1.52, 8.28, 2.16], [6.22, 8.21, 1.84], [6.46, 10.26, 10.42], [1.41, 7.54, 7.04], [9.54, 0.59, 4.24], [6.49, 4.75, 10.34], [2.68, 5.96, 4.61], [0.86, 2.88, 8.26], [7.76, 8.52, 8.27], [10.18, 7.12, 9.31]]}}, "density": {"method": "The volume that VASP's r²SCAN gave after the learned potential's quench.", "known_error": "Against 31 measured amorphous metals it was 3% high on average, and its root-mean-square error in a change was 9%.", "g_per_cm3": 9.72}}